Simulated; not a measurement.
{"formula": "ZrMn6Sn6", "space_group": "P6/mmm", "property": "Bader charges", "method": {"name": "r²SCAN, with Bader's analysis of the density", "program": "our DFT code", "known_error": "In our tests on over 100 crystals, our DFT code's and VASP's mean charges of an element differed by 0.01 e in the median, and by about 0.3 e at most, in perchlorates, where our DFT code's match a calculation with all the electrons."}, "notes": ["Sites are numbered by element in the order of the structure's list, and are given only where an element's atoms differ by 0.05 e or more.", "A Bader charge is not an oxidation state: in a salt it's usually smaller, and in an alloy it also counts how the atoms share the space.", "Our own script averages the atoms' charges, and gives any maximum of the density on a bond between two like atoms of a non-metal or metalloid to those atoms.", "Electrons between the atoms, as in an electride, count as an atom's unless the density has a maximum there.", "The values leave out spin–orbit coupling.", "The remaining notes are on the crystal's structure and ground state.", "r²SCAN can give a metal moments that are too large, or that the real one lacks, and can choose the wrong order.", "r²SCAN's large moments on Mn made several metals' volumes over 5% too large in our tests."], "values": {"mean_charges_e": {"Zr": 1.34, "Mn": 0.29, "Sn": -0.51}, "charges_of_unlike_sites_e": {"Sn1": -0.77, "Sn2": -0.24, "Sn3": -0.53}, "mean_basin_volumes_Å3": {"Zr": 17.2, "Mn": 13.8, "Sn": 24.2}}, "structure": {"cell": {"a": 5.562, "c": 9.138}, "sites": [["Zr", "1a", 0, 0, 0], ["Mn", "6i", 0.5, 0, 0.2453], ["Sn", "2c", "1/3", "2/3", 0], ["Sn", "2d", "1/3", "2/3", 0.5], ["Sn", "2e", 0, 0, 0.3286]], "relaxed_in": "r²SCAN", "starting_structure": "a calculated one from the Materials Project"}, "ground_state": {"method": "r²SCAN", "program": "our DFT code", "energy_above_hull_meV_per_atom": 7, "magnetic_order": "antiferromagnetic"}, "run_times": {"this_property": ["Our DFT code, r²SCAN single point with Bader charges (26 atoms, 243 k-points, spin-polarised): 65 s on 16 vCPUs (AMD EPYC)."]}}